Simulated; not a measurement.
{"formula": "ZnAs4", "space_group": "P2_1/c", "property": "optical response and colour of a metal", "method": {"name": "r²SCAN", "program": "dft", "known_error": "In our tests on 21 metals, its reflectance near 633 nm missed the measured one by 4 percentage points in the median, but by 19 to 28 in copper, TiN and AuAl₂, and in an earlier test by 38 in VN."}, "notes": ["The spectrum is that of independent particles, without local fields or spin–orbit coupling. The free electrons' damping isn't calculated, but taken as 0.1 eV. The transitions between bands are smeared by 0.1 eV, and their lifetimes, which would smooth peaks and dips, are left out.", "A reflectance is a flat surface's at normal incidence, and the colour is that of its mirror reflection in daylight. They and ε are means over polarisations. The film is free-standing and has that mean ε, and the sunlight is AM1.5G. The sphere is far smaller than the wavelength, and a value for a range is a mean over photon energy."], "caution": "The crystal's structure or ground state is in some doubt; see the notes after the results.", "values": {"unscreened_plasma_energy_of_free_electrons_eV": null, "polarisation_of_plasmon_and_onset": "none, as they are those of the mean ε", "lowest_plasmon_eV": null, "interband_onset_eV": null, "reflectance_percent": {"450 nm": 44, "550 nm": 45, "633 nm": 45, "650 nm": 44}, "permittivity_at_633_nm": {"ε1": 20, "ε2": 13}, "interband_ε2": {"0.5 eV": 2.1, "0.75 eV": 2.6, "1 eV": 4.0, "1.25 eV": 5.8, "1.5 eV": 7.2, "2 eV": 13, "3 eV": 18, "5 eV": 14}, "colour_CIELAB": {"L*": 73, "a*": -1, "b*": 1, "C*": 1}, "sunlight_absorbed_by_an_opaque_piece_percent": 57, "daylight_through_a_10_nm_film_percent": 25, "width_of_hyperbolic_range_eV": 0.0, "absorption_of_a_small_sphere_in_water_um2_per_um3": {"400 to 700 nm": 6.7, "700 to 1350 nm": 1.6}, "mean_interband_ε2_from_800_to_2500_nm": 4.4}, "structure": {"cell": {"a": 5.299, "b": 5.388, "c": 7.799, "beta": 99.02}, "sites": [["Zn", "2a", 0, 0, 0], ["As", "4e", 0.2187, 0.2049, 0.7496], ["As", "4e", 0.386, 0.6332, 0.0915]], "relaxed_in": "r²SCAN", "starting_structure": "a calculated one from the Open Quantum Materials Database"}, "ground_state": {"method": "r²SCAN", "program": "dft", "energy_above_hull_meV_per_atom": 76, "magnetic_order": "none"}, "notes_on_the_results": {"notes": ["In this method it is a semimetal, whose few free carriers depend on how the Fermi level is smeared. Their plasma energy comes out about 0.7 eV (0.8 along b, 0.7 along c and 0.6 perpendicular to the bc plane), which is too rough to count as a value, and the plasmon gets none either.", "Up to 8 eV, the mean ε₂ of the transitions between bands has a local peak of 20 at 3.3 eV. It is already over 1 at 0.3 eV, the lowest energy that is looked at, so no onset is given.", "At 633 nm, depending on the polarisation, the reflectance runs from 42 to 49%, a contrast of 7 points.", "The absorption of a small sphere of it in water has no strong, clear peak between 0.5 and 5 eV, but rises to 38 μm² per μm³ by 5 eV. The sphere's plasmon needs ε₁ near −3.5 and a small ε₂.", "From 4.41 eV to 4.75 eV, ε₁ is negative for one polarisation and positive for another. But to count as hyperbolic it has to be larger in size than ε₂ in both, and no such range is 0.05 eV wide. Within that stretch it comes nearest at 4.57 eV, where ε is −1.5 + 16i along b and 1.4 + 16i at 41° from c.", "The remaining notes are on the crystal's structure and ground state.", "Another structure of this formula, one built by analogy with a form of MgAs₄, in space group P4_12_12, lies 8 meV per atom below the crystal."]}, "run_times": {"this_property": ["r²SCAN single point with independent-particle optics (10 atoms, 280 k-points, 140-point k-mesh for the optics, 135 bands, k·p interpolation between the k-points): 37 s on 16 vCPUs (AMD EPYC)."]}}